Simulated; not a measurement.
{"formula": "V0.75Mo0.25P4", "space_group": "C2/c", "property": "random alloy", "of": {"alloy": "V1-xMoxP4", "x": 0.25}, "method": {"name": "r²SCAN on a special quasirandom cell of 80 atoms, at 0 K and without the entropy of mixing; the gap is HSE06's without spin–orbit coupling, from that cell's highest filled level to its lowest empty one", "program": "The DFT code, and icet 4.0 for the arrangement", "known_error": "In our tests on 44 magnetic insulators of 3d metals, HSE06 missed the measured gap, mostly an edge of absorption, by 0.7 eV on average, and was usually too wide."}, "notes": ["The gap is that of one small arrangement, whose outermost levels may lie on a few atoms, so it can differ in a larger cell.", "In our tests two codes' mixing energies differed by up to 1.3 meV per atom, which here would be 0.03 eV in the interaction parameter.", "Without a U, r²SCAN's gap in a compound with moments on an open d shell can be several times too narrow, or missing.", "HSE06 can hold up the moments of an open d shell, and open a false gap in a compound that is really a metal, or make a real gap far too wide.", "r²SCAN can choose the wrong magnetic order for an end member, or give one to a crystal that really has none.", "The cell holds only 4 Mo atoms, so it is a rough stand-in for a random alloy.", "The distances are means over each shared site's 6 nearest atoms.", "The formation energy is relative to bcc Mo, bcc V and black P (measured enthalpies usually start from red P or else from white P, which lies higher)."], "structure": {"cell": {"a": 5.308, "b": 11.096, "c": 6.001, "beta": 111.62}, "sites": [[{"V": 0.75, "Mo": 0.25}, "4e", 0, 0.0651, 0.25], ["P", "8f", 0.2223, 0.4097, 0.3216], ["P", "8f", 0.2229, 0.2729, 0.8127]], "relaxed_in": "r²SCAN", "starting_structure": "one between the relaxed VP4 and MoP4, both begun in the structure of VP4, which is a measured one from the Crystallography Open Database"}, "values": {"band_gap_eV": 0.85, "mixing_energy_meV_per_atom": 0.8, "interaction_parameter_eV_per_shared_site": 0.021, "formation_energy_eV_per_atom": -0.433, "net_spin_moment_μB_per_atom": null, "mean_sizes_of_spin_moments_in_atomic_spheres_μB": {"Mo": 0.16, "V": 1.52}, "density_g_per_cm3": 3.76, "volume_Å3_per_atom": 16.43, "volume_above_vegards_law_percent": -0.4, "mean_nearest_neighbour_distances_Å": {"V–P": 2.44, "Mo–P": 2.44}}, "ground_state": {"method": "r²SCAN", "program": "dft", "energy_above_hull_meV_per_atom": 1}, "notes_on_the_results": {"notes": ["The cell's spins were started in the antiferromagnetic order that was found for VP4. No other start was tried, so a lower state may exist, and a real alloy's spins may be disordered. The mixing energy is taken from each end member's own lowest state, which for MoP4 has no moments.", "The cell's net moment of 0.03 μB per atom doesn't count as a value, since it depends on how this one arrangement shares the atoms between the two directions of spin.", "The structure is the supercell's average, in VP4's symmetry, and the atoms lie up to 0.10 Å from its sites. A learned potential took the relaxation's first steps, and DFT finished it."]}, "run_times": {"this_property": ["The learned potential PET-OMat, first guess at the structure, which DFT may not use (10 atoms): 7 s on 4 vCPUs (Intel Xeon).", "r²SCAN single point, 4 runs (10 atoms): from 7 s (80 k-points, spin-polarised) to 95 s (600 k-points, spin-polarised) on 4 vCPUs (AMD EPYC), summing to 2.0 min.", "r²SCAN single point, 20 runs (spin-polarised): from 8 s (10 atoms, 336 k-points, light settings) to 16 s (20 atoms, 160 k-points, light settings) on 16 vCPUs (AMD EPYC), summing to 3.9 min.", "r²SCAN relaxation (10 atoms, 240 k-points, spin-polarised, 6 steps): 75 s on 4 vCPUs (AMD EPYC).", "r²SCAN relaxation, 3 runs (spin-polarised, 7 steps): from 16 s (20 atoms, 126 k-points) to 27 s (20 atoms, 140 k-points) on 16 vCPUs (AMD EPYC), summing to 64 s.", "r²SCAN single point, 3 runs (10 atoms): from 8 s (48 k-points, spin-polarised) to 26 s (288 k-points, light settings) on 4 vCPUs, summing to 46 s.", "r²SCAN single point, 3 runs: from 4 s (10 atoms, 600 k-points) to 7.0 min (80 atoms, 80 k-points, spin-polarised) on 16 vCPUs (AMD EPYC), summing to 7.1 min.", "r²SCAN relaxation, 4 runs: from 8 s (10 atoms, 108 k-points, 7 steps) to 8.0 min (80 atoms, 36 k-points, spin-polarised, 8 steps) on 16 vCPUs, summing to 8.6 min.", "r²SCAN single point with band energies, 3 runs (20 atoms, 120 k-points, spin-polarised): from 12 s (bands at 29 k-points) to 27 s (bands at 146 k-points) on 16 vCPUs (AMD EPYC), summing to 52 s.", "The learned potential PET-MAD, first guess at the structure, which DFT may not use (10 atoms): 10 s on 4 vCPUs (AMD EPYC).", "r²SCAN single point with band energies, 4 runs: from 12 s (10 atoms, 288 k-points, bands at 1,373 k-points) to 16 min (80 atoms, 80 k-points, bands at 106 k-points, spin-polarised) on 16 vCPUs, summing to 31 min.", "r²SCAN single point with band energies, 2 runs (10 atoms, 288 k-points): 8 s (bands at 17 k-points) and 9 s (bands at 30 k-points) on 4 vCPUs (AMD EPYC).", "The learned potential PET-OMat, relaxations of the shaken end members, with the choice of their supercell (80 atoms): 32 s on 4 vCPUs (AMD EPYC).", "icet and the learned potential PET-OMat, search for a special quasirandom structure, and its relaxation to start DFT from (80 atoms): 28 s on 4 vCPUs (AMD EPYC).", "HSE06 single point, 2 runs (80 atoms, 8 k-points, spin-polarised): 5.3 to 5.5 min each on 32 vCPUs (Intel Xeon).", "Together these used 20 vCPU-hours.", "Its runs, timed or not, include those on its pure end members."]}}